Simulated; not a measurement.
{"formula": "Y2RuIrGa", "space_group": "Imm2", "property": "Bader charges", "method": {"name": "r²SCAN, with Bader's analysis of the density", "program": "our DFT code", "known_error": "In our tests on over 100 crystals, our DFT code's and VASP's mean charges of an element differed by 0.01 e in the median, and by about 0.3 e at most, in perchlorates, where our DFT code's match a calculation with all the electrons."}, "notes": ["A Bader charge is not an oxidation state: in a salt it's usually smaller, and in an alloy it also counts how the atoms share the space.", "Our own script averages the atoms' charges, and gives any maximum of the density on a bond between two like atoms of a non-metal or metalloid to those atoms.", "Electrons between the atoms, as in an electride, count as an atom's unless the density has a maximum there.", "The values leave out spin–orbit coupling."], "structure": {"cell": {"a": 4.057, "b": 8.454, "c": 5.833}, "sites": [["Y", "4d", 0, 0.2964, 0], ["Ru", "2a", 0, 0, 0.2679], ["Ir", "2a", 0, 0, 0.7301], ["Ga", "2b", 0, 0.5, 0.5065]], "relaxed_in": "r²SCAN", "starting_structure": "a calculated one from the Open Quantum Materials Database"}, "values": {"mean_charges_e": {"Y": 1.64, "Ru": -1.4, "Ir": -1.85, "Ga": -0.04}, "mean_basin_volumes_Å3": {"Y": 15.4, "Ru": 24.6, "Ir": 27.2, "Ga": 17.5}}, "ground_state": {"method": "r²SCAN", "program": "our DFT code", "energy_above_hull_meV_per_atom": 0, "magnetic_order": "none"}, "run_times": {"this_property": ["Our DFT code, r²SCAN single point with Bader charges (5 atoms, 864 k-points): 30 s on 4 vCPUs (AMD EPYC)."]}}